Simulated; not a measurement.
{"property": "adsorption energy beyond DFT", "adsorbate": "Hacac", "adsorbate_name": "acetylacetone (enol)", "adsorbate_formula": "C5H8O2", "surface": "dried amorphous SiO₂, with strained, exposed Si and 1.4 free OH per nm²", "series": ["Adsorption of the β-diketones on dried amorphous SiO₂, with strained, exposed Si and 1.4 free OH per nm², changing the end groups", "Adsorption of Hacac on amorphous SiO₂, changing how the surface is ended"], "definition": "The energy of the slab with one adsorbate, less those of the relaxed clean slab and the free adsorbate, so that a negative one means binding. It has no zero-point, thermal or spin–orbit term.", "slab": "The slab was cut from a glass that the learned potential PET-MAD-S 1.6 quenched from the melt, and that r²SCAN+rVV10 relaxed to zero stress. Its lower part is held, and the cut bonds there are capped with H or OH. That potential chose which silanols to condense, and annealed the top, and r²SCAN+rVV10 then chose among several forms. Its cell has 58 O, 29 Si and 8 H, and one adsorbate on one side, which is 0.69 per nm².", "structures": "A value beyond DFT is from single points on r²SCAN+rVV10's lattice and structures, and not at its own minimum. The structure with the adsorbate is the lowest found in which it stays whole, from poses that learned potentials proposed. 1 of its O is bonded to 1 Si of the surface. It donates 1 hydrogen bond and accepts 1 hydrogen bond.", "methods": {"RPA": "Exact exchange and the RPA's correlation on PBEsol's orbitals, with PAW, cutoffs of 570 eV for the orbitals and 200 eV for the response, and the DFT code's own corrections for that cutoff and for the mesh. It takes the whole slab, without spin, in a cell 22 Å high, with the Γ point, and the free adsorbate in a box. rSE adds renormalised single excitations.", "the functionals": "Plane-wave PAW DFT, with a dipole correction and Gaussian smearing of 0.01 eV, extrapolated to none. r²SCAN+rVV10 relaxed the slabs at a cutoff of 570 eV with the Γ point. rev-vdW-DF2, RPBE-D3, HSE06-D3 and ωB97M-V are self-consistent single points on those structures, at 510 eV (570 for ωB97M-V). D3 is the dftd3 library's, with zero damping for RPBE and Becke–Johnson damping for HSE06. The free adsorbate is in a box, at Γ, relaxed from a conformer that the learned potential OrbMol chose. The DFT code's cutoffs are the middle of a smooth edge, and its single points have its search for lower electronic states. The slab's runs have no spin, and that with the adsorbate was tested for a magnetic state."}, "known_errors": {"beyond DFT": "Against 14 measured energies of small molecules on hydroxylated silica, RPA+rSE erred by 0.47 eV (88%) on average, nearly all by binding too strongly, which missed our marks; RPA erred by 0.36 eV (67%) on average, nearly all by binding too strongly, which missed our marks; r²SCAN+rVV10 erred by 0.51 eV (95%) in the same cases. All but one set a powder against the best site of one patch of glass, which is a hollow or a strained Si. In 76 adsorptions on covalent faces, mostly weak ones (with a median of 0.4 eV), correcting a cluster to CCSD(T) moved RPA+rSE by 0.03 eV (6%) on average, and the RPA alone lay 0.09 eV (17%) from the result. In tests of convergence alone, a finer mesh or a higher response cutoff moved the RPA by 0.01 eV (1%) on average.", "the functionals": "Against 14 measured energies of small molecules on hydroxylated silica, r²SCAN+rVV10 failed our check. It missed them by 0.51 eV on average (95% of their mean), mostly binding too strongly, and changes between like cases by 0.30 eV (326%). The other methods' errors in the energies were 83% in rev-vdW-DF2, 78% in RPBE-D3, 101% in HSE06-D3 and 93% in ωB97M-V. All but one of those cases set a powder against the best site of a small patch of glass, which has deep hollows and strained Si. They leave out additions across a Si–O bond, by a rule made after the first results. On quartz, the one crystal, r²SCAN+rVV10's error was 5%. In 76 adsorptions of molecules on silicon and, less often, its oxide and nitride, mostly weak ones, the mean differences from our values corrected to CCSD(T) were 8% (0.05 eV) for r²SCAN+rVV10, 10% for rev-vdW-DF2, 12% for ωB97M-V, 15% for RPBE-D3 and 17% for HSE06-D3. In 70 random cases, two searches that were at least as thorough as this one differed by over 0.05 eV in five (by up to 1.2 eV, or about 50%), and in a sixth only one of them found a minimum with the molecule whole. So a lower structure is missed in a few per cent or more. In 25 cases, 1.3 to 2 times the area moved the energy by 0.02 eV on average (1%), and 0.19 at most. In 27 cases on nine crystalline faces, a slab half as thick again moved it by 0.01 eV on average (1%) and 0.08 at most, but on rutile TiO₂(110) the thickness moved it by up to 0.3 eV (12%). "}, "notes": ["This is one patch of 1.5 nm² of one glass, whose sites differ from each other and from other patches'. It has strained small rings, and hollows about 5 Å deep. Its two silanols are a vicinal pair, with no hydrogen bond. One top Si is strongly flattened, and may be unusually reactive.", "The energies here count from a higher, metastable form.", "In r²SCAN+rVV10 the search also met a lower product of a reaction, so the whole adsorbate is at best metastable."], "parts_of_RPA+rSE_eV": {"without_correlation": -0.29, "RPA_correlation": -1.2, "single_excitations": -0.23}, "structure": {"about": "In Å, from the slab's nearest atom, with z along the outward normal.", "cell_ang": [[12.048, 0.0, 0.0], [-0.184, 12.041, 0.0], [0.0, 0.0, 31.0]], "adsorbate": ["C 0.50 -3.04 3.44", "C 0.79 -1.74 2.80", "O -0.23 -1.02 2.45", "C 2.10 -1.27 2.68", "C 2.52 -0.03 2.20", "C 3.90 0.45 2.43", "O 1.78 0.82 1.54", "H -0.03 -3.66 2.71", "H -0.19 -2.88 4.27", "H 1.39 -3.56 3.78", "H 2.87 -1.89 3.10", "H 3.87 1.49 2.78", "H 4.45 -0.17 3.12", "H 4.42 0.47 1.47", "H 0.97 0.43 1.01"], "nearest_atoms_of_the_slab": ["O 0.00 0.00 0.00", "Si -1.10 -1.03 0.96", "H 1.59 2.76 2.11", "O -1.83 0.45 1.37", "O -0.18 -2.38 0.38", "Si 0.00 0.71 -1.45", "O 3.66 0.39 -1.19", "O -2.61 -1.87 1.10", "O 1.34 1.60 -1.61", "O 4.56 -1.93 -0.18", "O 1.79 -5.81 1.87", "O 1.75 3.69 2.31", "O 4.18 -4.03 1.42", "O 2.07 -1.69 -1.01", "O 7.68 0.07 1.41", "O 1.97 -4.04 0.05", "Si 3.59 -1.25 -1.29", "O 6.57 -2.42 1.45", "Si 2.92 -5.01 0.93", "Si 1.02 -2.87 -0.59", "Si 2.94 1.78 -1.69", "O 3.34 3.08 -0.77", "Si 5.34 -3.14 0.58", "O -1.30 1.68 -1.72", "O -0.08 -0.46 -2.56"]}, "run_times": ["the RPA on PBEsol's orbitals, in the DFT code (110 atoms): 75 s on one H200.", "the RPA on PBEsol's orbitals, in the DFT code (95 atoms): 72 s on one H100.", "the RPA on PBEsol's orbitals, for the free adsorbate, in the DFT code (15 atoms): 66 s on one H100."]}